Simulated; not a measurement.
{"formula": "Cu12Ge3Si", "space_group": "P4/mmm", "property": "relaxed structure and formation energy", "method": {"name": "r²SCAN", "program": "dft", "known_error": "On alloys and other crystals with few anions or none in our tests, it missed measured formation enthalpies by 0.05 eV per atom and volumes by 1.5% on average. Its competing phases and elements may have used any of our builds. Put on one zero, their energies agreed within 0.13 meV per atom in nine of ten, but about one magnetic run in fifty ended in another state."}, "notes": ["A learned potential took the relaxation's first steps, and DFT finished it. No distortion of lower symmetry was looked for, except any that an order of spins or orbitals brings, so the crystal may be unstable against one.", "The hull is built from a list of measured and predicted phases of these elements, in the same method. Most of those were relaxed by a learned potential and then loosely by DFT, which in a few left the potential's cell as it was.", "In our tests the cohesive energies of 22 transition metals missed by 0.4 eV per atom on average, and a compound carries its elements' errors in proportion.", "The states at the Fermi level are averaged over about 0.1 eV.", "A label such as Cu1 counts that element's sites, in the structure's order.", "The formation energy is relative to fcc Cu, diamond Ge and diamond Si.", "Our list of phases has no other structure of this formula, so none was compared."], "values": {"formation_energy_eV_per_atom": 0.016, "energy_above_hull_meV_per_atom": 41, "cohesive_energy_eV_per_atom": 3.92, "band_gap_eV": 0.0, "states_at_fermi_level_per_eV_per_atom": 0.31, "unenhanced_sommerfeld_coefficient_mJ_per_K2_per_mol_of_atoms": 0.73, "density_g_per_cm3": 8.58, "volume_Å3_per_atom": 12.2, "magnetic_order": "none", "dimensions_of_bonding": 3, "is_polar": false, "nearest_neighbours_Å": {"Cu–Cu": 2.53, "Cu–Si": 2.53, "Cu–Ge": 2.58}, "neighbours": {"Cu1, Cu3 and Cu4": "4 Ge at 2.58 to 2.60 Å and 8 Cu at 2.58 to 2.61 Å [cuboctahedron]", "Cu2": "8 Cu at 2.53 Å and 4 Si at 2.58 Å [cuboctahedron]", "Cu5": "8 Cu (2 at 2.53, 4 at 2.58 and 2 at 2.61 Å), 2 Si at 2.53 Å and 2 Ge at 2.61 Å [cuboctahedron]", "Ge1 and Ge2": "12 Cu at 2.58 to 2.61 Å [cuboctahedron]", "Si": "12 Cu (8 at 2.53 and 4 at 2.58 Å) [cuboctahedron]"}, "shortest_distances_of_other_pairs_Å": {"Ge–Si": 3.62, "Ge–Ge": 3.65, "Si–Si": 3.65}, "lowest_mixture_of_other_formulas": [{"formula": "Cu", "share_of_atoms": 0.5}, {"formula": "Cu4Si", "space_group": "P2_13", "share_of_atoms": 0.312, "formation_energy_eV_per_atom": -0.081, "structure_is_from": "our own calculations"}, {"formula": "Ge", "share_of_atoms": 0.188}], "energy_above_that_mixture_meV_per_atom": 41}, "structure": {"cell": {"a": 3.652, "c": 14.635}, "sites": [["Cu", "1a", 0, 0, 0], ["Cu", "1b", 0, 0, 0.5], ["Cu", "2g", 0, 0, 0.2532], ["Cu", "4i", 0, 0.5, 0.1263], ["Cu", "4i", 0, 0.5, 0.3803], ["Ge", "1c", 0.5, 0.5, 0], ["Ge", "2h", 0.5, 0.5, 0.2525], ["Si", "1d", 0.5, 0.5, 0.5]], "relaxed_in": "r²SCAN", "before_relaxation": {"source": "a calculated one from the Alexandria database", "space_group": "P4/mmm", "cell": {"a": 3.734, "c": 14.558}, "sites": [["Cu", "1a", 0, 0, 0], ["Cu", "1b", 0, 0, 0.5], ["Cu", "2g", 0, 0, 0.2532], ["Cu", "4i", 0, 0.5, 0.1263], ["Cu", "4i", 0, 0.5, 0.3807], ["Ge", "1c", 0.5, 0.5, 0], ["Ge", "2h", 0.5, 0.5, 0.2526], ["Si", "1d", 0.5, 0.5, 0.5]]}}, "notes_on_the_results": {"notes": ["The relaxed crystal is itself among the listed phases, one from Alexandria.", "No lower state came from starting with parallel spins."]}, "run_times": {"relaxation_and_ground_state": ["The learned potential PET-MAD, first guess at the structure, which DFT may not use (16 atoms): 13 s on 4 vCPUs (AMD EPYC).", "r²SCAN single point, 4 runs (16 atoms): from 17 s (50 k-points, spin-polarised) to 43 s (196 k-points, spin-polarised, light settings) on 4 vCPUs (Intel Xeon), summing to 1.8 min.", "r²SCAN single point (16 atoms, 1,176 k-points): 23 s on 16 vCPUs (Intel Xeon).", "r²SCAN relaxation, 2 runs (16 atoms, 5 steps): 15 s (196 k-points) and 41 s (1,176 k-points) on 16 vCPUs (Intel Xeon).", "r²SCAN single point with band energies (16 atoms, 256 k-points, bands at 130 k-points): 9 s on 16 vCPUs (AMD EPYC).", "Together these used 31 vCPU-minutes."]}}